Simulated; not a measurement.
{"formula": "Y2InBi", "space_group": "Cmcm", "property": "optical response and colour of a metal", "method": {"name": "r²SCAN+rVV10", "program": "dft", "known_error": "In our tests on 21 metals, its reflectance near 633 nm missed the measured one by 4 percentage points in the median, but by 19 to 28 in copper, TiN and AuAl₂, and in an earlier test by 38 in VN."}, "notes": ["The spectrum is that of independent particles, without local fields or spin–orbit coupling. The free electrons' damping isn't calculated, but taken as 0.1 eV. The transitions between bands are smeared by 0.1 eV, and their lifetimes, which would smooth peaks and dips, are left out.", "A reflectance is a flat surface's at normal incidence, and the colour is that of its mirror reflection in daylight. They and ε are means over polarisations. The film is free-standing and has that mean ε, and the sunlight is AM1.5G. The sphere is far smaller than the wavelength, and a value for a range is a mean over photon energy.", "The lowest plasmon is taken as the first energy at which ε₁ rises through zero with an ε₂ under 2, or under 5 if that zero is sharp. The strongest peak of energy loss can lie far higher. Over 8 eV ε₁ often grazes zero, so the plasmon can be many eV wide, and another zero could have counted. Its energy hasn't been tested against measurement."], "structure": {"cell": {"a": 4.522, "b": 23.912, "c": 4.397}, "sites": [["Y", "4c", 0, 0.0612, 0.25], ["Y", "4c", 0, 0.3198, 0.25], ["In", "4c", 0, 0.4592, 0.25], ["Bi", "4c", 0, 0.1886, 0.25]], "relaxed_in": "r²SCAN+rVV10", "starting_structure": "a calculated one from the Alexandria database"}, "values": {"unscreened_plasma_energy_of_free_electrons_eV": 2.34, "least_unscreened_plasma_energy_over_polarisations_eV": 1.44, "polarisation_of_plasmon_and_onset": "along a", "lowest_plasmon_eV": 12.99, "interband_onset_eV": null, "reflectance_percent": {"450 nm": 40, "550 nm": 44, "633 nm": 44, "650 nm": 44}, "permittivity_at_633_nm": {"ε1": 5.7, "ε2": 15}, "interband_ε2": {"0.5 eV": 14, "0.75 eV": 12, "1 eV": 15, "1.25 eV": 15, "1.5 eV": 15, "2 eV": 14, "3 eV": 11, "5 eV": 10}, "colour_CIELAB": {"L*": 72, "a*": -2, "b*": 4, "C*": 4}, "sunlight_absorbed_by_an_opaque_piece_percent": 56, "daylight_through_a_10_nm_film_percent": 31, "width_of_hyperbolic_range_eV": 0.0, "absorption_of_a_small_sphere_in_water_um2_per_um3": {"400 to 700 nm": 15, "700 to 1350 nm": 5.5}, "mean_interband_ε2_from_800_to_2500_nm": 15}, "ground_state": {"method": "r²SCAN+rVV10", "program": "dft", "energy_above_hull_meV_per_atom": 23, "magnetic_order": "none"}, "notes_on_the_results": {"notes": ["The free electrons' plasma energy is 2.34 eV (2.8 along a, 1.4 along b and 2.6 along c). The plasmon is given for light polarised along a, where the crystal conducts best. That polarisation's ε₁ first rises through zero at 0.91 eV, but with an ε₂ of 11 that is too damped to count as a plasmon. The lowest zero that is sharp, or has little loss, is the plasmon at 12.99 eV.", "Up to 8 eV, the mean ε₂ of the transitions between bands has a local peak of 16 at 1.7 eV. For light polarised along a, the ε₂ of the transitions between bands is already over 1 at 0.3 eV, the lowest energy that is looked at, so no onset is given. A clear window, in which it stays under 1 just above the plasmon, is looked for only where the plasmon lies under 5 eV.", "At 633 nm, by axis, ε is 8.5 + 12i along a, 1.5 + 20i along b and 7.0 + 13i along c. Depending on the polarisation, it reflects 39% along a, 52% along b and 42% along c, a contrast of 13 points.", "The absorption of a small sphere of it in water has no strong, clear peak between 0.5 and 5 eV, but rises to 51 μm² per μm³ by 5 eV. The sphere's plasmon needs ε₁ near −3.5 and a small ε₂.", "From 4.44 eV to 5.05 eV, ε₁ is negative for one polarisation and positive for another, and that is the widest of several such stretches. But to count as hyperbolic it has to be larger in size than ε₂ in both, and no such range is 0.05 eV wide. Within that stretch it comes nearest at 4.71 eV, where ε is 0.49 + 12i along a, 1.2 + 10i along b and −1.2 + 11i along c."]}, "run_times": {"this_property": ["r²SCAN+rVV10 single point with independent-particle optics (8 atoms, 240 k-points, 137 bands, k·p interpolation between the k-points): 2.3 min on 4 vCPUs (AMD EPYC)."]}}